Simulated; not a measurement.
{"formula": "MgFe2O4", "space_group": "Imma", "property": "the elastic constants, and the bulk, shear and Young's moduli", "method": {"name": "small strains, starting from the crystal as relaxed in rev-vdW-DF2", "program": "VASP 6.6.1", "run_in": "rev-vdW-DF2", "as_run": ["VASP strained the relaxed crystal, in rev-vdW-DF2."], "in_general": "The cell is strained slightly along each independent direction, its atoms are relaxed, and the elastic constants are read from the stresses, in the ground state's own method and magnetic order. The moduli are Hill's means for a dense polycrystal at 0 K. They say how a perfect crystal gives at first, and nothing of when it yields or breaks. Our DFT code, VASP or ABINIT gives the forces and stresses, and our own scripts fit the constants to them. Outside our DFT code they also relax the atoms, and they correct VASP's stress for its cutoff.", "caveats": ["The ground state's runs didn't search the filling of the open d or f shell, so a state of lower energy, perhaps with a gap, may have been missed.", "The real crystal is a cubic spinel that is mostly inverse, with Mg and Fe mixed on the octahedral sites. This is an ordered model of the wholly inverse one, in Imma, whose a and b axes lie at 45° to the cube's."]}, "notes": ["VASP strained the relaxed crystal, in rev-vdW-DF2."], "caution": "Some of these results are doubtful; see the notes after them.", "values": {"bulk_modulus_in_GPa": null, "shear_modulus_in_GPa": null, "Young's_modulus_in_GPa": null}, "structure": {"cell": {"a": 5.871, "b": 5.969, "c": 8.282}, "sites": [["Mg", "4a", 0, 0, 0], ["Fe", "4c", 0.25, 0.25, 0.25], ["Fe", "4e", 0, 0.25, 0.6218], ["O", "8h", 0, 0.0112, 0.2513], ["O", "8i", 0.2416, 0.25, 0.0146]], "relaxed_in": "rev-vdW-DF2", "starting_structure": "a guess, made by putting its elements into the structure of NiFe2O4 from the Materials Project"}, "notes_on_the_results": {"notes": ["Stiffness: no reliable result. The energy jumps in a strained cell, as it does where the electrons end in another state, so the stresses give no reliable elastic constants.", "A linear fit to the stresses all the same gives, in GPa, C₁₁ = 250, C₁₂ = 51.4, C₁₃ = 108, C₂₂ = 190, C₂₃ = 101, C₃₃ = 229, C₄₄ = 88.1, C₅₅ = 91.6, C₆₆ = 54.5 (atoms relaxed under strains of about 2%, x along a and y in the plane of a and b). Hill's mean of those gives a bulk modulus of 130 GPa and a shear modulus of 71.5 GPa. These numbers may be far off, and don't count as results."]}, "run_times": {"this_calculation": ["The learned potential PET-OMat, finite-difference Hessian to precondition DFT's relaxation, 7 runs (14 atoms): 12 to 15 s each on 4 vCPUs (AMD EPYC), summing to 91 s.", "VASP, rev-vdW-DF2 relaxation in a fixed cell for the elastic constants, 7 runs (14 atoms, 10×10×10 k-mesh, spin-polarised): from 30 min (3 steps) to 2.5 h (4 steps) on 16 vCPUs, summing to 12 h.", "VASP, rev-vdW-DF2 single point for the elastic constants (14 atoms, 10×10×10 k-mesh, spin-polarised): 15 min on 16 vCPUs (Intel Xeon).", "Together these used 189 vCPU-hours."]}}